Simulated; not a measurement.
{"fragment": "SiC", "formula": "SiC", "face": "Mo(110)", "about": "Part of a survey of atoms and small clusters of C, B, Si and P, some with N or O, which a precursor or co-reactant might leave in the thermal atomic layer deposition of Mo on itself. The slab was cut from the crystal at rev-vdW-DF2's lattice (a = 3.149 Å), and is 6.7 Å thick, with its lowest 50% of atoms held. In rev-vdW-DF2's tests of this slab with Cl, CO and an adatom, a finer k-mesh than the energies' moved an energy of adsorption by up to 0.03 eV (1.5%), a wider cell (where the site was the same) by 0.02 eV (0.8%), and more held layers by 0.02 eV (0.9%), where the percentages are of those energies' mean size. ", "method": "Plane-wave PAW DFT. rev-vdW-DF2 made the structures and vibrations, from starts that learned potentials proposed, and r²SCAN+rVV10, optB88-vdW and RPBE are single points on those structures. optB88-vdW is close kin to rev-vdW-DF2, so their agreement shows little, and RPBE has no dispersion, so it binds large fragments too weakly. A star marks what is adsorbed. Each fragment is alone in its cell on a clean face, where a film that grows is crowded and rough. Energies are electronic, with no zero-point energy unless they say so. The slab is Mo64, with its lowest 32 atoms held, in a cell of 1.12 nm² by 22.5 Å, with a dipole correction. Its k-mesh is 2×2 shifted for structures and 3×3 for energies, which are extrapolated from a Gaussian smearing of 0.2 eV. Each energy had a search for lower electronic states. rev-vdW-DF2's also tested for a magnet, and the other methods have spin only where it found one. Free molecules and solids were relaxed in rev-vdW-DF2 too, in cells and meshes of their own, and each method has one cutoff for them and the slab. Atoms count as bonded within 1.22 times the sum of their covalent radii plus 0.1 Å, and hollows of different stacking aren't told apart. Wavenumbers are with the slab held still, so by the reduced mass the stretch of a bond to one of its atoms is too low, by up to about half where that atom is much the lighter.", "search": "The learned potential PET-MAD relaxed 40 starts, which were made by docking it at random sites. It then tried 16 changes to the lowest. Another learned potential relaxed 48 more starts. DFT relaxed 2 of the proposed structures.", "known_errors": ["Against 9 binding energies of H, O and small molecules on Ru, Rh and Ir, derived from measurements, the mean absolute error was 0.33 eV (29% of the mean size) in rev-vdW-DF2, 0.49 (43%) in r²SCAN+rVV10, 0.33 (29%) in optB88-vdW and 0.29 (25%) in RPBE. In rev-vdW-DF2, all of them were too strong. RPBE's error is mostly that of NH₃ and two alkanes, which it binds too weakly or not at all. In rev-vdW-DF2, 7 differences between them of over 0.2 eV (0.61 on average) were 25% off, and 100% had the right sign. So rev-vdW-DF2 missed our pass mark (0.2 eV and 25%, with differences under 50% off and 85% right in sign). Trends between faces are barely tested. No measured case had a halogen, a precursor or a large ligand, or was on Mo or a compound.", "No measured case had B, Si, P, a bare cluster or a C–C scission, and the error in an energy of formation grows with each atom.", "A random 75 early fragments were searched again, about three times as hard and from another seed. In rev-vdW-DF2 that found a state over 0.1 eV lower (3% of a mean formation energy) in 6 of them, by at most 0.8 eV. The larger ones among them had had about 50 to 65 starts on PET-MAD, where later ones have 112."], "formation_energy_eV": {"reaction": "CH4(g) + SiH4(g) → SiC* + 4 H2(g)", "rev-vdW-DF2": 0.06, "r²SCAN+rVV10": 0.15, "optB88-vdW": 0.19, "RPBE": 0.63, "range": "0.57 eV, 221% of their mean size (0.13 eV without RPBE)", "signs": "agree"}, "in_rev-vdW-DF2": {"bonded": "C to 3 Mo; Si to 3 Mo", "bonds_to_the_slab_Å": {"C1–Mo(s)": [2.06, 2.1, 2.16], "Si2–Mo(s)": [2.56, 2.57, 2.66]}, "own_bonds_Å": {"C1–Si2": 1.91}, "bader_charge_e": -1.1, "bader_charges_e": {"C1": -1.55, "Si2": 0.45}, "work_function_eV": {"clean": 4.84, "with_it": 4.92}, "d_band_centre_of_the_bonded_atoms_when_clean_eV": -0.21, "largest_move_of_a_slab_atom_Å": 0.17, "wavenumbers_cm-1": "168 222 273 357 492 641", "poses_and_their_eV_above_it_on_the_structures_mesh": [["C to 3 Mo; Si to 3 Mo", 0.0], ["C to 3 Mo; Si to 3 Mo", 0.09]], "structure_Å": "C1 0.00 0.00 1.32; Si2 -0.12 1.80 1.94; Mo(s) 1.46 0.82 0.04; Mo(s) -1.47 0.85 -0.03; Mo(s) -0.36 -1.65 0.14; Mo(s) 0.53 3.40 0.05"}, "run_times": ["a search for a fragment's poses with the learned potential PET-MAD (66 atoms): 68 s on 16 vCPUs (Intel Xeon).", "relaxations with a learned potential, and not DFT (66 atoms): 5 s on one shared H100.", "rev-vdW-DF2 relaxation of a slab, 3 runs (64 to 66 atoms): 29 to 90 s each on 16 vCPUs (AMD EPYC, Intel Xeon).", "rev-vdW-DF2 single point on a slab, with a search for lower electronic states, 3 runs (64 to 66 atoms): 19 to 292 s each on 16 vCPUs (AMD EPYC).", "r²SCAN+rVV10 single point on a slab, with a search for lower electronic states, 2 runs (64 to 66 atoms): 123 to 397 s each on 16 vCPUs (AMD EPYC, Intel Xeon).", "optB88-vdW single point on a slab, with a search for lower electronic states, 2 runs (64 to 66 atoms): 37 to 148 s each on 16 vCPUs (AMD EPYC, Intel Xeon).", "RPBE single point on a slab, with a search for lower electronic states, 2 runs (64 to 66 atoms): 32 to 70 s each on 16 vCPUs (AMD EPYC, Intel Xeon).", "rev-vdW-DF2 force constants of an adsorbate by finite differences in the DFT code (66 atoms): 163 s on 16 vCPUs (AMD EPYC)."]}